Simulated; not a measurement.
{"conductor": "Al3Sc (L12)", "boundary": "Σ5 (210)[001] symmetric tilt boundary", "disorientation_deg": 36.9, "guest": "H as an interstitial", "series": ["The resistance that guests add to the Σ5 (210)[001] symmetric tilt boundary of Al3Sc (L12)", "The resistance that H adds to conductors' grain boundaries"], "method": "Landauer transmission at zero bias between two semi-infinite perfect crystals, from plane-wave PAW DFT in our DFT code, in r²SCAN, PBEsol and LAK (the meta-GGA of Lebeda, Aschebrock and Kümmel), all on one structure. The junction's potential comes from a slab of 107 atoms, with about 15 Å or more of each crystal, k-points that span 38 Å or more, a Gaussian smearing of 0.1 eV and no search for lower electronic states. Each crystal's potential comes from a bulk run of its own. The plane waves fade out smoothly around 510 eV in r²SCAN, 480 eV in PBEsol and 570 eV in LAK. The conductance per area, G, is averaged over the electrons' energies at 300 K, with the atoms at rest, and is summed over 984 inequivalent k-points in r²SCAN, which the program refined. With G₁ and G₂ the perfect crystals' ballistic conductances, the specific resistance is 1/G − (1/G₁ + 1/G₂)/2, a formula that takes the arriving electrons' directions to be randomised. 1 fΩ m² is 10⁻¹⁵ Ω m². Those sizes and methods are of the cell with 2.68 guests per nm². The clean boundary has the same cutoffs, in its own repeat.", "structure_found_by": "The clean boundary is flat, ordered and at 0 K. 1,721 trials on interatomic potentials, ranked by the learned potential PET-MAD, proposed its forms, at the crystal's own composition. r²SCAN relaxed the best in a periodic bicrystal, whose boundaries are about 13 Å apart, and this is the lowest that ended soundly, or the simplest that ties with it. It was then set between two perfect crystals at r²SCAN's lattice, which were held at the offset of that bicrystal's grains, and r²SCAN relaxed the 20 Å between them again, in a slab with about 7 Å or more of each. At 0.89 guests per nm², a learned potential proposed the guest's sites, r²SCAN relaxed 6 of them, and the lowest sound one was taken. Each denser cell starts from that site in a smaller repeat, with no new search, so it needn't be the lowest form at its coverage, and whether it would form wasn't calculated. Every cell was relaxed as a bicrystal with guests at one of its two boundaries, whose grains could part and slide, and then between perfect crystals as the clean one was. The guests are an ordered array, and not a random one. The dilute guest had no moment over 0.1 μB, so no cell has spin.", "tests": "On 15 ordered grain boundaries in 11 conductors, 25 Å of each crystal in the slab changed the resistance by at most 0.5%. Relaxing a region about 10 Å thicker around each of those boundaries changed its resistance by at most 2%. As a second code, SIESTA with TBtrans repeated 200 of our smaller ordered boundaries in PBEsol, on the same structures and by the same formula. Of those, 95 had a guest, and 183 were drawn at random. It gave no result on 2 more. Our DFT code's whole resistance differed from SIESTA's by a median 1.3%, and by at most 20%. In seven null tests, in which the guest was the host's own atom in a shaken supercell, the resistance came within 1.5% of the clean boundary's, and our margin for a real change is twice that. Without the refined run, what the guests add in the main method moved by a median 0.2% of the clean boundary's resistance, and by at most 3%, in 51 cells of 19 cases. A null test at copper's coherent twin was then 3.6% off, so without that run the margin is 7% at a boundary that reflects under a tenth.", "lab_check": "We found no usable measurement of what a known amount of an impurity adds to a boundary's resistance. On elemental metals' clean boundaries this method missed its lab check, as in earlier studies, since real polycrystals resisted up to several times as much.", "the_dilute_site": {"about": "In r²SCAN, PBEsol and RPBE, on r²SCAN's structures, scaled to each method's lattice, at a fixed length and at 0 K. A negative energy favours the boundary over the guest's lowest such site in the bulk. In 20 tests, twice the area moved such an energy by about 0.04 eV on average (3 to 6% of the mean size), and by 0.2 eV at most. The lab check above isn't of these energies.", "sort": "an added atom", "distance_from_the_boundary's_plane_A": 0.94, "segregation_energy_eV": {"r²SCAN": -0.47, "PBEsol": -0.46, "RPBE": -0.45}}, "by_coverage": [{"guests_per_nm2": 0.89, "guests'_spacing_along_their_rows_and_between_those_A": [9.1, 12.3], "doubts": ["Some of these results are doubtful; see the notes after them."], "results": {"r²SCAN": {"specific_resistance_fOhm_m2": 1.64, "conductance_per_fOhm_m2": 0.296, "perfect_crystal's_ballistic_conductance_per_fOhm_m2": 0.576, "percent_of_channels_reflected": 48.6, "program's_estimate_of_the_k_sum's_error_in_the_conductance_percent": 0.8}, "PBEsol": {"specific_resistance_fOhm_m2": 1.58, "conductance_per_fOhm_m2": 0.3019, "perfect_crystal's_ballistic_conductance_per_fOhm_m2": 0.579, "percent_of_channels_reflected": 47.8, "program's_estimate_of_the_k_sum's_error_in_the_conductance_percent": 0.7}, "LAK": {"specific_resistance_fOhm_m2": 1.67, "conductance_per_fOhm_m2": 0.293, "perfect_crystal's_ballistic_conductance_per_fOhm_m2": 0.575, "percent_of_channels_reflected": 49.0, "program's_estimate_of_the_k_sum's_error_in_the_conductance_percent": 0.8}}, "clean_boundary's_specific_resistance_fOhm_m2": {"r²SCAN": 1.54, "PBEsol": 1.48, "LAK": 1.56}, "added_resistance_fOhm_m2": {"r²SCAN": 0.11, "PBEsol": 0.11, "LAK": 0.11}, "added_as_percent_of_the_clean": {"r²SCAN": 7, "PBEsol": 7, "LAK": 7}, "agreement": "All 3 methods with a value have it raise the resistance, by 7%.", "in_r²SCAN": {"guest's_neighbours_within_1.25_times_its_shortest_bonds_A": {"Al": [1.8, 2.35], "Sc": [2.04, 2.06]}, "widening_over_the_clean_boundary_A": 0.01, "grains'_slide_from_the_start_A": 0.03, "largest_change_in_a_distance_under_3.5_A_from_the_start_A": 0.03, "guest's_Bader_charge_e": "left out, as the program doubted its basins"}, "notes_on_the_results": {"doubts": ["In r²SCAN and PBEsol and LAK this cell or the clean one lacks the second, refined self-consistent run, so their difference is less sure."]}}, {"guests_per_nm2": 2.68, "guests'_spacing_along_their_rows_and_between_those_A": [4.1, 9.1], "doubts": ["Some of these results are doubtful; see the notes after them."], "results": {"r²SCAN": {"specific_resistance_fOhm_m2": 1.77, "conductance_per_fOhm_m2": 0.2855, "perfect_crystal's_ballistic_conductance_per_fOhm_m2": 0.576, "percent_of_channels_reflected": 50.4, "program's_estimate_of_the_k_sum's_error_in_the_conductance_percent": 0.6}, "PBEsol": {"specific_resistance_fOhm_m2": 1.7, "conductance_per_fOhm_m2": 0.2917, "perfect_crystal's_ballistic_conductance_per_fOhm_m2": 0.579, "percent_of_channels_reflected": 49.6, "program's_estimate_of_the_k_sum's_error_in_the_conductance_percent": 0.7}, "LAK": {"specific_resistance_fOhm_m2": 1.8, "conductance_per_fOhm_m2": 0.2822, "perfect_crystal's_ballistic_conductance_per_fOhm_m2": 0.575, "percent_of_channels_reflected": 50.9, "program's_estimate_of_the_k_sum's_error_in_the_conductance_percent": 0.6}}, "clean_boundary's_specific_resistance_fOhm_m2": {"r²SCAN": 1.54, "PBEsol": 1.48, "LAK": 1.56}, "added_resistance_fOhm_m2": {"r²SCAN": 0.23, "PBEsol": 0.22, "LAK": 0.24}, "added_as_percent_of_the_clean": {"r²SCAN": 15, "PBEsol": 15, "LAK": 16}, "agreement": "All 3 methods with a value have it raise the resistance, by 15% to 16%.", "in_r²SCAN": {"guest's_neighbours_within_1.25_times_its_shortest_bonds_A": {"Al": [1.78], "Sc": [2.03, 2.06]}, "widening_over_the_clean_boundary_A": 0.02, "grains'_slide_from_the_start_A": 0.21, "largest_change_in_a_distance_under_3.5_A_from_the_start_A": 0.17, "guest's_Bader_charge_e": "left out, as the program doubted its basins"}, "notes_on_the_results": {"doubts": ["In r²SCAN and PBEsol and LAK this cell or the clean one lacks the second, refined self-consistent run, so their difference is less sure."]}}], "the_boundary": {"about": "In r²SCAN, for the clean boundary in the periodic bicrystal. A bond joins unlike atoms within 3.61 Å. An atom is disturbed if its neighbours lie, as a root mean square, over a tenth of the shortest bond from their places in either grain.", "lattice_constants_A": [4.087, 4.087, 4.087], "energy_J_m2": 0.9, "excess_volume_A3_per_A2": 0.41, "repeat's_area_A2": 37.3, "the_boundary's_plane_is": "a glide plane", "disturbed_atoms_per_nm2": 26.8, "net_bonds_missing_per_nm2": 0.0, "shortest_distances_A": {"bicrystal": {"Al–Al": 2.56, "Al–Sc": 2.85, "Sc–Sc": 4.0}, "bulk": {"Al–Al": 2.89, "Al–Sc": 2.89, "Sc–Sc": 4.09}}}, "structure_at_2.68_guests_per_nm2": {"guest's_place_among_the_atoms_between_counted_from_0": 23, "repeat_in_the_plane_A": [[4.0866, 0.0, 0.0], [0.0, 9.1379, 0.0]], "lower_crystal": {"fills_the_heights_below_A": 3.401, "vectors_A": [[4.0866, 0.0, 0.0], [0.0, 9.1379, 0.0], [0.0, -3.6552, 1.8276]], "atoms_A": [["Sc", 0.001, 1.367, 4.772], ["Al", 2.045, -0.461, 5.686], ["Al", 2.045, 2.28, 6.6], ["Al", 0.001, 0.453, 7.514]]}, "atoms_between_A": [["Al", 0.001, 7.763, 3.862], ["Al", 2.044, 3.199, 3.872], ["Al", 2.044, 5.936, 4.779], ["Sc", 0.001, 1.376, 4.777], ["Al", 0.0, 4.118, 5.704], ["Al", 2.044, 8.68, 5.679], ["Al", 2.044, 2.303, 6.604], ["Sc", 0.0, 6.846, 6.612], ["Al", 0.001, 0.462, 7.517], ["Al", 2.043, 5.031, 7.545], ["Al", 2.043, 7.784, 8.407], ["Sc", 0.0, 3.204, 8.454], ["Al", 2.044, 1.39, 9.318], ["Al", 4.079, 5.931, 9.39], ["Sc", 0.0, 8.702, 10.246], ["Al", 2.039, 4.137, 10.347], ["Al", 2.033, 6.817, 10.975], ["Al", 0.011, 2.348, 11.267], ["Al", 2.045, 0.632, 11.917], ["Sc", 4.061, 5.257, 12.385], ["Al", 2.085, 3.093, 12.96], ["Al", 2.014, 7.737, 13.429], ["Sc", 4.075, 0.841, 14.053], ["H", 0.5, 4.428, 14.162], ["Al", 2.028, 5.29, 14.467], ["Al", 4.065, 7.129, 15.156], ["Al", 2.02, 2.388, 15.465], ["Al", 2.014, 8.879, 16.074], ["Sc", 4.048, 4.323, 16.142], ["Al", 4.052, 1.546, 17.036], ["Al", 2.002, 6.145, 17.073], ["Sc", 4.049, 7.957, 17.965], ["Al", 2.005, 3.404, 18.012], ["Al", 2.008, 0.652, 18.867], ["Al", 4.051, 5.222, 18.892], ["Al", 2.006, 7.059, 19.807], ["Sc", 4.048, 2.473, 19.808], ["Al", 4.049, 8.882, 20.709], ["Al", 2.006, 4.307, 20.73], ["Al", 2.006, 1.566, 21.635], ["Sc", 4.05, 6.14, 21.634], ["Al", 4.048, 3.396, 22.55], ["Al", 2.006, 7.97, 22.539]], "upper_crystal": {"fills_the_heights_above_A": 23.011, "vectors_A": [[-4.0866, 0.0, 0.0], [0.0, -9.1379, 0.0], [0.0, 3.6552, 1.8276]], "atoms_A": [["Sc", 4.048, 7.969, 17.985], ["Al", 2.005, 9.797, 18.899], ["Al", 2.005, 7.055, 19.813], ["Al", 4.048, 8.883, 20.726]]}}, "run_times": ["r²SCAN relaxation between two leads, in our DFT code, 3 runs (74 to 223 atoms): 8 to 24 s each on one H200.", "r²SCAN relaxation of a bicrystal and its third vector, in our DFT code, 2 runs (168 to 169 atoms): 8 to 10 s each on one H200.", "r²SCAN transmission in our DFT code (319 atoms): 492 s on one H100.", "PBEsol transmission in our DFT code (319 atoms): 517 s on one H100.", "LAK transmission in our DFT code (319 atoms): 708 s on one H100.", "r²SCAN transmission in our DFT code, 2 runs (106 to 107 atoms): 779 to 834 s each on 32 vCPUs (AMD EPYC).", "PBEsol transmission in our DFT code, 2 runs (106 to 107 atoms): 362 to 783 s each on 32 vCPUs (AMD EPYC).", "LAK transmission in our DFT code, 2 runs (106 to 107 atoms): 768 to 1,647 s each on 32 vCPUs (AMD EPYC, Intel Xeon).", "r²SCAN relaxation of a bicrystal and its third vector, in our DFT code, 2 runs (56 to 57 atoms): 27 to 74 s each on 16 vCPUs (AMD EPYC)."]}